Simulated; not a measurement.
{"formula": "La2MgPtO6", "space_group": "P2_1/c", "property": "effective masses", "method": {"name": "r²SCAN without spin–orbit coupling or phonons, as the bare bands' conductivity masses, averaged over each edge's carriers at 300 K", "program": "The DFT code and BoltzTraP2 26.3.1", "known_error": "We have no test on the edges of a gap that may lie between d levels, whose masses depend strongly on the functional."}, "notes": ["A carrier's mass is the harmonic mean over directions.", "The distance to the next band is the least at one k-point, among the states within 0.1 eV of the edge.", "Spin–orbit coupling on its heavy atoms can change the masses markedly.", "Coordinates of k are in the reciprocal axes of the conventional cell.", "The remaining notes are on the crystal's structure and ground state.", "In our tests on compounds of Rh, Ir, Pd, Pt or Au with oxygen or a halogen, the gap in r²SCAN was typically 30 to 50% narrower than HSE06's, which may itself be too wide."], "values": {"electron_mass_mₑ": 1.9, "electron_masses_by_direction_mₑ": {"along b": 1.7, "at 7° from the normal to the ab plane": 2.0, "at 7° from a": 2.2}, "electron_density_of_states_mass_mₑ": 3.7, "effective_density_of_conduction_states_at_300_K_per_cm3": 1.8e+20, "conduction_bottom_at": "Γ", "distance_to_the_next_conduction_band_eV": 0.0, "hole_mass_mₑ": 2.5, "hole_masses_by_direction_mₑ": {"along b": 2.1, "at 3° from the normal to the bc plane": 2.6, "at 3° from c": 2.9}, "hole_density_of_states_mass_mₑ": 4.1, "effective_density_of_valence_states_at_300_K_per_cm3": 2.1e+20, "valence_top_at": "zone-boundary point k = (0.5, 0.5, −0.5)", "distance_to_the_next_valence_band_eV": 0.0}, "structure": {"cell": {"a": 5.589, "b": 5.642, "c": 9.692, "beta": 125.23}, "sites": [["La", "4e", 0.2589, 0.0414, 0.7498], ["Mg", "2a", 0, 0, 0], ["Pt", "2d", 0.5, 0, 0.5], ["O", "4e", 0.1695, 0.0187, 0.2519], ["O", "4e", 0.2567, 0.7087, 0.0443], ["O", "4e", 0.3372, 0.2129, 0.0446]], "relaxed_in": "r²SCAN", "starting_structure": "a calculated one from the Open Quantum Materials Database"}, "ground_state": {"method": "r²SCAN", "program": "dft", "energy_above_hull_meV_per_atom": 0, "magnetic_order": "none"}, "notes_on_the_results": {"notes": ["The conduction band comes within 0.02 eV of its bottom at the zone-boundary point k = (0.5, 0.5, −0.5) too.", "Two bands meet at the valence top."]}, "run_times": {"this_property": ["r²SCAN single point with band energies, 5 runs (20 atoms, 36 k-points): from 8 s (bands at 67 k-points) to 45 s (bands at 293 k-points) on 16 vCPUs, summing to 1.8 min.", "r²SCAN single point with band energies (20 atoms, 36 k-points, bands at 9 k-points): 12 s on 4 vCPUs (AMD EPYC).", "BoltzTraP2, band interpolation and Boltzmann transport (20 atoms, 8 bands, 590 irreducible k-points): 27 s on 4 vCPUs (AMD EPYC).", "Together these used 31 vCPU-minutes."]}}